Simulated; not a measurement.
{"formula": "Fe2Rh5Zn", "space_group": "I4/mmm", "property": "relaxed structure and formation energy", "method": {"name": "r²SCAN", "program": "dft", "known_error": "On magnetic metals in our tests, it missed measured formation enthalpies by 0.08 eV per atom and volumes by 2% on average. Its competing phases and elements may have used any of our builds. Put on one zero, their energies agreed within 0.13 meV per atom in nine of ten, but about one magnetic run in fifty ended in another state."}, "notes": ["A learned potential took the relaxation's first steps, and DFT finished it. No distortion of lower symmetry was looked for, except any that an order of spins or orbitals brings, so the crystal may be unstable against one.", "The hull is built from a list of measured and predicted phases of these elements, in the same method. Most of those were relaxed by a learned potential and then loosely by DFT, which in a few left the potential's cell as it was.", "In our tests the cohesive energies of 22 transition metals missed by 0.4 eV per atom on average, and a compound carries its elements' errors in proportion.", "The states at the Fermi level are averaged over about 0.1 eV.", "A label such as Rh1 counts that element's sites, in the structure's order.", "The formation energy is relative to ferromagnetic bcc Fe, fcc Rh and hcp Zn.", "Our list of phases has no other structure of this formula, so none was compared.", "r²SCAN puts the magnetic metals Cr, Fe and Co too low in energy beside many of their compounds, so one that has been made can seem unstable, most of all where that element is among its competing phases. In our tests, the formation energies of CoSb, Co₂P, Zr₂Co, HfCo₂, FeGe, FeSi and Cr₃Si lay about 0.1 to 0.2 eV per atom above measured ones, but those of Pt's alloys with Cr or Fe (CrPt₃, FePt, FePt₃ and Fe₃Pt) lay about as far below.", "r²SCAN can give a metal moments that are too large, or that the real one lacks, and can choose the wrong order."], "caution": "Some of these results are doubtful; see the notes after them.", "values": {"formation_energy_eV_per_atom": -0.146, "energy_above_hull_meV_per_atom": 124, "cohesive_energy_eV_per_atom": 4.9, "band_gap_eV": 0.0, "states_at_fermi_level_per_eV_per_atom": 0.69, "unenhanced_sommerfeld_coefficient_mJ_per_K2_per_mol_of_atoms": 1.63, "density_g_per_cm3": 10.69, "volume_Å3_per_atom": 13.43, "magnetic_order": "antiferromagnetic", "kind_of_order_is_decided_in_this_method": true, "net_moment_μB_per_formula_unit": 0.0, "dimensions_of_bonding": 3, "is_polar": false, "nearest_neighbours_Å": {"Fe–Rh": 2.56, "Rh–Rh": 2.7, "Rh–Zn": 2.7}, "neighbours": {"Fe": "8 Rh (4 at 2.56 and 4 at 2.59 Å) and 4 Fe at 2.74 Å [cuboctahedron]", "Rh1": "8 Rh at 2.70 Å and 4 Zn at 2.74 Å [cuboctahedron]", "Rh2": "4 Fe (2 at 2.56 and 2 at 2.59 Å), 6 Rh (2 at 2.70 and 4 at 2.74 Å) and 2 Zn at 2.70 Å [cuboctahedron]", "Zn": "12 Rh (8 at 2.70 and 4 at 2.74 Å) [cuboctahedron]"}, "shortest_distances_of_other_pairs_Å": {"Fe–Zn": 3.57, "Zn–Zn": 3.87}, "lowest_mixture_of_other_formulas": [{"formula": "Fe3Rh4Zn", "space_group": "R-3m", "share_of_atoms": 0.5, "formation_energy_eV_per_atom": -0.339, "structure_is_by_analogy": true}, {"formula": "FeRh2Zn", "space_group": "Fm-3m", "share_of_atoms": 0.25, "formation_energy_eV_per_atom": -0.398, "structure_is_from": "the Materials Project"}, {"formula": "Rh", "share_of_atoms": 0.25}], "energy_above_that_mixture_meV_per_atom": 124}, "structure": {"cell": {"a": 3.868, "c": 14.366}, "sites": [["Fe", "4e", 0, 0, 0.2515], ["Rh", "2a", 0, 0, 0], ["Rh", "8g", 0, 0.5, 0.1315], ["Zn", "2b", 0, 0, 0.5]], "relaxed_in": "r²SCAN", "before_relaxation": {"source": "a calculated one from the Alexandria database", "space_group": "I4/mmm", "cell": {"a": 3.81, "c": 15.005}, "sites": [["Fe", "4e", 0, 0, 0.2515], ["Rh", "2a", 0, 0, 0], ["Rh", "8g", 0, 0.5, 0.1306], ["Zn", "2b", 0, 0, 0.5]]}}, "notes_on_the_results": {"notes": ["In its magnetic order, a distortion strains the crystal by up to 0.3% and shifts atoms by up to 0.02 Å, which is averaged out in the structure that is given."]}, "run_times": {"relaxation_and_ground_state": ["The learned potential PET-OMat, first guess at the structure, which DFT may not use (8 atoms): 10 s on 4 vCPUs (Intel Xeon).", "r²SCAN single point, 11 runs: from 13 s (8 atoms, 400 k-points, light settings) to 51 s (8 atoms, 800 k-points, spin-polarised) on 4 vCPUs (Intel Xeon), summing to 5.3 min.", "r²SCAN single point, 10 runs (spin-polarised): from 7 s (16 atoms, 200 k-points, light settings) to 52 s (32 atoms, 128 k-points, light settings) on 16 vCPUs, summing to 4.3 min.", "r²SCAN relaxation, 3 runs (spin-polarised): from 15 s (8 atoms, 400 k-points, 7 steps) to 56 s (16 atoms, 200 k-points, 6 steps) on 16 vCPUs (Intel Xeon), summing to 98 s.", "r²SCAN single point with band energies (16 atoms, 480 k-points, bands at 282 k-points, spin-polarised): 55 s on 16 vCPUs (AMD EPYC).", "Together these used 2.2 vCPU-hours."]}}